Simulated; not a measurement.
{"formula": "Rb2Al2Sb2O7", "space_group": "P-3m1", "property": "Mössbauer parameters", "of": {"nucleus": "121Sb"}, "method": {"name": "r²SCAN", "program": "dft", "known_error": "In our tests its isomer shifts missed 16 measured ones by 0.5 mm/s on average, and its quadrupole couplings missed 83 measured ones of various elements, three of them Sb's, by 10% in the median."}, "notes": ["The parameters are for atoms at rest. Velocities are for the γ ray of 37.13 keV. The coupling is eQVzz, for the ground level's tabulated quadrupole moment Q of −543 mb (Stone, IAEA, INDC(NDS)-0833, 2021).", "The isomer shift is against InSb, from the density at the nucleus by a straight line that is fitted to the measured shifts of 16 sites. In our tests that line put InSb itself at +0.47 mm/s, and not at zero. How well it ranks similar crystals hasn't been tested.", "Spin–orbit coupling is left out, which can move the gradients at and beside Sb. In our tests it moved some heavy elements' by next to nothing, and Bi's in Bi₂Se₃ by over half.", "The remaining notes are on the crystal's structure and ground state.", "The gap in r²SCAN is typically 20 to 30% too narrow, by our tests."], "values": {"sites": {"Sb": {"isomer_shift_mm_per_s": -1.03, "quadrupole_coupling_mm_per_s": 14.81, "Vzz_1e21_V_per_m2": -33.8, "asymmetry": 0, "Vzz_axis": "along c"}}}, "structure": {"cell": {"a": 5.686, "c": 8.399}, "sites": [["Rb", "2d", "1/3", "2/3", 0.4071], ["Al", "2c", 0, 0, 0.2037], ["Sb", "2d", "1/3", "2/3", 0.848], ["O", "1a", 0, 0, 0], ["O", "6i", 0.1679, 0.8321, 0.7202]], "relaxed_in": "r²SCAN", "starting_structure": "a calculated one from the Materials Project"}, "ground_state": {"method": "r²SCAN", "program": "dft", "energy_above_hull_meV_per_atom": 0, "magnetic_order": "none"}, "notes_on_the_results": {"notes": ["By Löwdin's projections, Sb's valence shell holds 1.56 s and 2.00 p electrons, of which the p orbital along the axis of Vzz holds 0.92 electrons, and the two across it 0.54 each on average. These counts move charge from anions to cations, so they compare only between sites with like neighbours, and to about 0.03 electron. In our tests such counts followed large changes of a gradient, but not always those of about 10%. In a few test crystals an s electron was worth about −19 mm/s of shift, and a p electron +1."]}, "run_times": {"this_property": ["r²SCAN single point with electric field gradients (13 atoms, 240 k-points): 8 s on 4 vCPUs (AMD EPYC).", "r²SCAN single point (13 atoms, 240 k-points): 11 s on 4 vCPUs (AMD EPYC).", "Together these used 76 vCPU-seconds."]}}